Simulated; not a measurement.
{"material": "amorphous Hf₀.₆La₀.₄O₁.₈ on Si", "family": "amorphous insulators on silicon, germanium and other cubic channels", "design": {"channel": "Si", "host": "Hf", "guest": "La", "share": 0.4, "nitrogen": 0}, "what": "one periodic stack of amorphous Hf₀.₆La₀.₄O₁.₈ and Si(001), with two interfaces", "formula": "Hf24La16O88Si88", "method": "A stack is periodic, with two abrupt interfaces on Si(001), and has no native oxide, interlayer, hydrogen or fixed charge. The insulator has just enough extra anions to take the electrons of the faces' cut bonds. The insulator was melted and quenched between the faces by the learned potential PET-MAD, with every mass set to 25 u, under restraints that keep the channel whole, its back bonds free of anions, the anions apart and the film unpolarised. Then r²SCAN relaxed it for up to about eight steps at one k-point, with the channel's inner planes held, and lined up the two sides by the potentials at their atoms. The insulator's edges are medians over 6 cells of the glass alone, which PET-MAD quenched and r²SCAN relaxed. They are from PBE0 with 1/ε∞ of exact exchange, in one snapshot of PET-MAD's zero-point and 300 K vibrations. The channel's edges are HSE06's at r²SCAN's lattice, with the valence edge raised as spin–orbit coupling raises r²SCAN's. The code is our DFT code, but for the channel's lattice and spin–orbit shift and the glass's ε∞, which are VASP's.", "check_against_measurements": {"summary": "This method failed its check, against internal photoemission from one group on 12 channels and photoemission from seven groups on silicon. Between channels, a change in the insulator's conduction edge over the channel's valence edge was 0.68 eV off (root mean square), where 0.5 was allowed and predicting no change gives 0.70. A change of insulator was 0.69 eV off for electrons, against 0.64, and 0.87 for holes, against 0.92. Without silica, both were about twice as far off as predicting no change. Against internal photoemission, the conduction edges of insulators other than silica lay 0.5 eV too low on silicon, on average, and 0.5 eV too high on germanium. Barriers for holes were 0.7 eV too high on average, and Al₂O₃'s and HfO₂'s on silicon 0.9 to 2.3 eV too high. Nine of the alloy channels weren't compared, SiGe among them. The channel's gap, which the barrier for electrons subtracts, is unchecked, as are the density, the permittivity and the bonds.", "properties": {}}, "caveats": ["The potential feels no long-range field, and it sets where the ions near the interface end up, and so the interface's dipole. Melting eight pairs again in r²SCAN moved their mean barriers by up to 0.7 eV, and the standard errors leave that out.", "A stack has a gap if r²SCAN gives it over 0.3 eV at its one k-point. The others are averaged in, and the mean is unsound if they are the majority.", "By our own rule, a cell is partly crystallised if its cations' strongest Bragg peak is over half a perfect crystal's. Glassy ones have 0.15 to 0.4 of it, and some lie between.", "The hybrid's gaps of these glasses can miss those of real films by about 2 eV either way. Silica's is 9.9 eV against a measured 8.9 (Afanas'ev and Stesmans, 2000)."], "against_photoemission": "This very pair wasn't compared. In the check's HfO₂ on Si, the insulator's conduction edge over the channel's valence edge is 0.65 eV below the median of 3 series of measurements (whose values span 0.1 eV), and the barrier for holes is 1.12 eV above the median of 6 series of measurements (whose values span 0.6 eV). In the check's Hf₀.₇Si₀.₃O₂ on Si, the insulator's conduction edge over the channel's valence edge is 0.37 eV below the median of 2 series of measurements (whose values span 0.5 eV), and the barrier for holes is 1.20 eV above the median of 2 series of measurements (whose values span 0.6 eV). In the check's Hf₀.₉Si₀.₁O₂ on Si, the insulator's conduction edge over the channel's valence edge is 0.25 eV below one group's measured value, and the barrier for holes is 0.63 eV above one group's measured value. This design may miss by another amount.", "this_stack": {"electron_barrier_ev": 1.857, "hole_barrier_ev": 2.862, "r2scan_gap_at_one_k_point_ev": 1.266}, "mean_of_all_stacks": {"electron_barrier_ev": 1.727, "hole_barrier_ev": 2.992, "percent_with_a_gap": 100.0}, "partly_crystallised": false, "strongest_bragg_peak_of_the_cations": 0.238, "mean_atom_of_the_channel_faces": {"bonds_to_insulator_anions": 2.0, "bonds_to_insulator_cations": 0.0, "bonds_along_the_face": 0.0, "share_with_under_four_bonds": 0.0}, "largest_force_left_ev_angstrom": 0.081, "quench_ps": 13.8, "structure_from_learned_potential": {"lattice_angstrom": [[10.88, 0.0, 0.0], [0.0, 10.88, 0.0], [0.0, 0.0, 31.176]], "sites_fractional": [["Si", 0.0106, 0.0307, 0.4302], ["Si", 0.2407, 0.2174, 0.4335], ["Si", 0.0306, 0.5173, 0.4411], ["Si", 0.2226, 0.7421, 0.4432], ["Si", 0.5252, 0.01, 0.4381], ["Si", 0.728, 0.2253, 0.4304], ["Si", 0.4967, 0.505, 0.4378], ["Si", 0.7035, 0.7174, 0.4424], ["Si", 0.1349, 0.3774, 0.3951], ["Si", 0.3804, 0.1111, 0.392], ["Si", 0.1158, 0.8704, 0.3944], ["Si", 0.3661, 0.6313, 0.3966], ["Si", 0.6161, 0.3748, 0.3929], ["Si", 0.8689, 0.1263, 0.3863], ["Si", 0.6236, 0.8658, 0.3936], ["Si", 0.87, 0.6208, 0.4012], ["Si", 0.0032, 0.2568, 0.349], ["Si", 0.2465, 0.9918, 0.3496], ["Si", 0.9907, 0.7452, 0.3516], ["Si", 0.2523, 0.5033, 0.3499], ["Si", 0.4968, 0.2472, 0.3488], ["Si", 0.7455, 0.9922, 0.3479], ["Si", 0.4936, 0.7484, 0.3501], ["Si", 0.7508, 0.4984, 0.3516], ["Si", 0.125, 0.125, 0.3054], ["Si", 0.375, 0.375, 0.3054], ["Si", 0.125, 0.625, 0.3054], ["Si", 0.375, 0.875, 0.3054], ["Si", 0.625, 0.125, 0.3054], ["Si", 0.875, 0.375, 0.3054], ["Si", 0.625, 0.625, 0.3054], ["Si", 0.875, 0.875, 0.3054], ["Si", 0.0, 0.0, 0.2617], ["Si", 0.25, 0.25, 0.2617], ["Si", 0.0, 0.5, 0.2617], ["Si", 0.25, 0.75, 0.2617], ["Si", 0.5, 0.0, 0.2617], ["Si", 0.75, 0.25, 0.2617], ["Si", 0.5, 0.5, 0.2617], ["Si", 0.75, 0.75, 0.2617], ["Si", 0.125, 0.375, 0.2181], ["Si", 0.375, 0.125, 0.2181], ["Si", 0.125, 0.875, 0.2181], ["Si", 0.375, 0.625, 0.2181], ["Si", 0.625, 0.375, 0.2181], ["Si", 0.875, 0.125, 0.2181], ["Si", 0.625, 0.875, 0.2181], ["Si", 0.875, 0.625, 0.2181], ["Si", 0.0, 0.25, 0.1745], ["Si", 0.25, 0.0, 0.1745], ["Si", 0.0, 0.75, 0.1745], ["Si", 0.25, 0.5, 0.1745], ["Si", 0.5, 0.25, 0.1745], ["Si", 0.75, 0.0, 0.1745], ["Si", 0.5, 0.75, 0.1745], ["Si", 0.75, 0.5, 0.1745], ["Si", 0.125, 0.125, 0.1309], ["Si", 0.375, 0.375, 0.1309], ["Si", 0.125, 0.625, 0.1309], ["Si", 0.375, 0.875, 0.1309], ["Si", 0.625, 0.125, 0.1309], ["Si", 0.875, 0.375, 0.1309], ["Si", 0.625, 0.625, 0.1309], ["Si", 0.875, 0.875, 0.1309], ["Si", 0.0001, 0.0006, 0.0851], ["Si", 0.2507, 0.2482, 0.0839], ["Si", 0.0074, 0.4953, 0.0884], ["Si", 0.2506, 0.7493, 0.0873], ["Si", 0.4921, 0.0045, 0.0885], ["Si", 0.7502, 0.2516, 0.0862], ["Si", 0.5035, 0.4972, 0.0858], ["Si", 0.7517, 0.7488, 0.0871], ["Si", 0.137, 0.3874, 0.0401], ["Si", 0.3655, 0.1108, 0.0386], ["Si", 0.123, 0.8681, 0.0419], ["Si", 0.3816, 0.6282, 0.0436], ["Si", 0.6286, 0.3746, 0.0397], ["Si", 0.8754, 0.1297, 0.0413], ["Si", 0.6242, 0.8849, 0.0486], ["Si", 0.8807, 0.6159, 0.0464], ["Si", 0.9932, 0.2743, 0.001], ["Si", 0.2703, 0.9442, 0.9923], ["Si", 0.0112, 0.7227, 0.0008], ["Si", 0.2421, 0.5438, 0.9934], ["Si", 0.5084, 0.2275, 0.0003], ["Si", 0.7163, 0.0261, 0.002], ["Si", 0.5017, 0.7679, 0.0037], ["Si", 0.7893, 0.4805, 0.9974], ["La", 0.3931, 0.5047, 0.6902], ["O", 0.3032, 0.5306, 0.5444], ["La", 0.2184, 0.0506, 0.8248], ["O", 0.0095, 0.9488, 0.8271], ["O", 0.2932, 0.6202, 0.8332], ["O", 0.7997, 0.3425, 0.5587], ["La", 0.6512, 0.2019, 0.5316], ["La", 0.3763, 0.7843, 0.7708], ["O", 0.3393, 0.3996, 0.6215], ["O", 0.7569, 0.546, 0.9518], ["O", 0.7766, 0.293, 0.8201], ["O", 0.0923, 0.7444, 0.6324], ["O", 0.9045, 0.3286, 0.6491], ["O", 0.9059, 0.1731, 0.8806], ["O", 0.6076, 0.4704, 0.7169], ["Hf", 0.1841, 0.3248, 0.7684], ["O", 0.0518, 0.5166, 0.5939], ["O", 0.2579, 0.8202, 0.4849], ["La", 0.8904, 0.8875, 0.5284], ["O", 0.2426, 0.3738, 0.8319], ["O", 0.5132, 0.5974, 0.8684], ["Hf", 0.1259, 0.6953, 0.6952], ["O", 0.4223, 0.971, 0.7259], ["O", 0.8345, 0.6494, 0.717], ["O", 0.6067, 0.8307, 0.888], ["O", 0.2182, 0.9875, 0.6594], ["O", 0.5093, 0.6182, 0.7843], ["Hf", 0.4655, 0.5382, 0.5843], ["La", 0.8726, 0.3998, 0.8907], ["La", 0.5393, 0.4792, 0.934], ["O", 0.9907, 0.686, 0.5416], ["Hf", 0.5559, 0.8297, 0.5324], ["O", 0.8881, 0.372, 0.9808], ["O", 0.625, 0.1228, 0.4503], ["La", 0.0043, 0.0309, 0.9246], ["Hf", 0.466, 0.2564, 0.6186], ["O", 0.011, 0.8616, 0.6961], ["O", 0.1159, 0.1351, 0.4407], ["La", 0.1267, 0.3569, 0.636], ["O", 0.3006, 0.7237, 0.7033], ["O", 0.6797, 0.0778, 0.8291], ["O", 0.9548, 0.0196, 0.4781], ["O", 0.4188, 0.883, 0.5709], ["Hf", 0.9959, 0.8879, 0.76], ["La", 0.6444, 0.9914, 0.7348], ["O", 0.086, 0.436, 0.8944], ["O", 0.3879, 0.8491, 0.9812], ["O", 0.3305, 0.4398, 0.7578], ["O", 0.1712, 0.9602, 0.7547], ["O", 0.5454, 0.3468, 0.801], ["O", 0.028, 0.2048, 0.7908], ["O", 0.3958, 0.1845, 0.6709], ["O", 0.4222, 0.4255, 0.4731], ["O", 0.0055, 0.4538, 0.4882], ["Hf", 0.1163, 0.5363, 0.5355], ["O", 0.5568, 0.7666, 0.7116], ["O", 0.9162, 0.0641, 0.6478], ["O", 0.7559, 0.9482, 0.9607], ["O", 0.6739, 0.3354, 0.9022], ["La", 0.251, 0.2967, 0.9114], ["O", 0.2065, 0.941, 0.9454], ["O", 0.0663, 0.2138, 0.9615], ["Hf", 0.6978, 0.3589, 0.762], ["O", 0.2936, 0.2099, 0.4829], ["La", 0.962, 0.2383, 0.5201], ["La", 0.3041, 0.7503, 0.8992], ["O", 0.1543, 0.5182, 0.6824], ["O", 0.5566, 0.6575, 0.5501], ["O", 0.1285, 0.6403, 0.9826], ["Hf", 0.1285, 0.5328, 0.8427], ["O", 0.7187, 0.7932, 0.4875], ["O", 0.4888, 0.9571, 0.4858], ["O", 0.5072, 0.3669, 0.5531], ["O", 0.7783, 0.67, 0.8777], ["O", 0.9477, 0.5737, 0.8368], ["O", 0.8682, 0.7711, 0.7934], ["O", 0.1522, 0.3454, 0.5447], ["O", 0.4452, 0.3704, 0.875], ["O", 0.297, 0.1746, 0.7706], ["O", 0.0789, 0.4732, 0.7817], ["O", 0.4338, 0.6458, 0.6336], ["O", 0.7984, 0.5696, 0.6158], ["Hf", 0.9421, 0.6708, 0.603], ["O", 0.8356, 0.0938, 0.555], ["Hf", 0.6613, 0.6342, 0.7336], ["O", 0.5742, 0.4192, 0.6289], ["O", 0.7035, 0.2039, 0.73], ["Hf", 0.8785, 0.1291, 0.8208], ["Hf", 0.7584, 0.0202, 0.6153], ["O", 0.6758, 0.9244, 0.5639], ["Hf", 0.7619, 0.3942, 0.6171], ["O", 0.4647, 0.1183, 0.8677], ["Hf", 0.281, 0.0855, 0.7122], ["Hf", 0.0523, 0.9374, 0.6347], ["Hf", 0.4106, 0.4739, 0.8199], ["Hf", 0.7528, 0.7766, 0.9324], ["O", 0.7319, 0.5645, 0.7919], ["O", 0.8821, 0.853, 0.6054], ["O", 0.1104, 0.7206, 0.873], ["O", 0.6433, 0.9634, 0.6603], ["La", 0.9233, 0.2049, 0.712], ["O", 0.0703, 0.7035, 0.7573], ["O", 0.8615, 0.8851, 0.8921], ["O", 0.5863, 0.846, 0.7999], ["O", 0.1466, 0.2448, 0.7071], ["O", 0.4378, 0.2946, 0.9614], ["O", 0.8679, 0.4055, 0.7437], ["La", 0.4381, 0.8527, 0.6526], ["Hf", 0.9393, 0.7692, 0.8526], ["Hf", 0.5907, 0.2505, 0.8543], ["O", 0.9252, 0.761, 0.961], ["O", 0.368, 0.8858, 0.8434], ["Hf", 0.5463, 0.9605, 0.8509], ["O", 0.6446, 0.1812, 0.6085], ["O", 0.6016, 0.6086, 0.4531], ["La", 0.276, 0.9924, 0.5335], ["O", 0.3723, 0.1827, 0.5669], ["O", 0.6165, 0.1296, 0.9854], ["O", 0.5856, 0.7144, 0.9647], ["O", 0.8645, 0.0226, 0.7575], ["O", 0.3121, 0.5311, 0.9469], ["Hf", 0.3384, 0.34, 0.5264], ["O", 0.095, 0.976, 0.5718], ["Hf", 0.6358, 0.6857, 0.8348], ["O", 0.1618, 0.1283, 0.8861], ["O", 0.1322, 0.6233, 0.4604], ["O", 0.7921, 0.267, 0.4751], ["Hf", 0.9204, 0.5752, 0.7697]]}, "structure_after_r2scan": {"lattice_angstrom": [[10.88, 0.0, 0.0], [0.0, 10.88, 0.0], [0.0, 0.0, 31.176]], "sites_fractional": [["Si", 0.0137, 0.0326, 0.4295], ["Si", 0.2414, 0.2212, 0.4327], ["Si", 0.0321, 0.5211, 0.4402], ["Si", 0.2272, 0.7441, 0.4423], ["Si", 0.5269, 0.0147, 0.437], ["Si", 0.7323, 0.2271, 0.4292], ["Si", 0.5014, 0.5064, 0.4365], ["Si", 0.7048, 0.7197, 0.4415], ["Si", 0.1351, 0.3805, 0.3946], ["Si", 0.3812, 0.1144, 0.3916], ["Si", 0.1183, 0.8716, 0.3943], ["Si", 0.369, 0.6322, 0.3964], ["Si", 0.6194, 0.3758, 0.3922], ["Si", 0.8716, 0.1262, 0.3856], ["Si", 0.6236, 0.8674, 0.3933], ["Si", 0.8718, 0.6238, 0.401], ["Si", 0.0048, 0.2576, 0.3485], ["Si", 0.2479, 0.9937, 0.3493], ["Si", 0.9925, 0.7466, 0.3512], ["Si", 0.2538, 0.5049, 0.3495], ["Si", 0.4987, 0.2485, 0.3484], ["Si", 0.7461, 0.9928, 0.3476], ["Si", 0.4947, 0.7491, 0.3494], ["Si", 0.7523, 0.5002, 0.3511], ["Si", 0.125, 0.125, 0.3054], ["Si", 0.375, 0.375, 0.3054], ["Si", 0.125, 0.625, 0.3054], ["Si", 0.375, 0.875, 0.3054], ["Si", 0.625, 0.125, 0.3054], ["Si", 0.875, 0.375, 0.3054], ["Si", 0.625, 0.625, 0.3054], ["Si", 0.875, 0.875, 0.3054], ["Si", 0.0, 0.0, 0.2617], ["Si", 0.25, 0.25, 0.2617], ["Si", 0.0, 0.5, 0.2617], ["Si", 0.25, 0.75, 0.2617], ["Si", 0.5, 0.0, 0.2617], ["Si", 0.75, 0.25, 0.2617], ["Si", 0.5, 0.5, 0.2617], ["Si", 0.75, 0.75, 0.2617], ["Si", 0.125, 0.375, 0.2181], ["Si", 0.375, 0.125, 0.2181], ["Si", 0.125, 0.875, 0.2181], ["Si", 0.375, 0.625, 0.2181], ["Si", 0.625, 0.375, 0.2181], ["Si", 0.875, 0.125, 0.2181], ["Si", 0.625, 0.875, 0.2181], ["Si", 0.875, 0.625, 0.2181], ["Si", 0.0, 0.25, 0.1745], ["Si", 0.25, 0.0, 0.1745], ["Si", 0.0, 0.75, 0.1745], ["Si", 0.25, 0.5, 0.1745], ["Si", 0.5, 0.25, 0.1745], ["Si", 0.75, 0.0, 0.1745], ["Si", 0.5, 0.75, 0.1745], ["Si", 0.75, 0.5, 0.1745], ["Si", 0.125, 0.125, 0.1309], ["Si", 0.375, 0.375, 0.1309], ["Si", 0.125, 0.625, 0.1309], ["Si", 0.375, 0.875, 0.1309], ["Si", 0.625, 0.125, 0.1309], ["Si", 0.875, 0.375, 0.1309], ["Si", 0.625, 0.625, 0.1309], ["Si", 0.875, 0.875, 0.1309], ["Si", 0.9997, 0.0012, 0.0855], ["Si", 0.251, 0.2481, 0.0842], ["Si", 0.0073, 0.4957, 0.0886], ["Si", 0.2504, 0.7498, 0.0875], ["Si", 0.4926, 0.0038, 0.0884], ["Si", 0.7506, 0.2515, 0.0865], ["Si", 0.5034, 0.4976, 0.086], ["Si", 0.7514, 0.7492, 0.0875], ["Si", 0.1382, 0.3881, 0.0405], ["Si", 0.3658, 0.1119, 0.0389], ["Si", 0.1221, 0.8693, 0.0425], ["Si", 0.3824, 0.6297, 0.044], ["Si", 0.6286, 0.3753, 0.0403], ["Si", 0.8763, 0.1302, 0.0414], ["Si", 0.6259, 0.8848, 0.0484], ["Si", 0.8796, 0.6173, 0.047], ["Si", 0.9938, 0.2767, 0.0018], ["Si", 0.2694, 0.9458, 0.9933], ["Si", 0.0107, 0.7234, 0.0017], ["Si", 0.2419, 0.5457, 0.9945], ["Si", 0.5094, 0.229, 0.001], ["Si", 0.7168, 0.0279, 0.0024], ["Si", 0.5018, 0.7698, 0.0037], ["Si", 0.7885, 0.4816, 0.9985], ["La", 0.3993, 0.517, 0.6889], ["O", 0.3056, 0.5369, 0.5433], ["La", 0.2255, 0.0631, 0.8242], ["O", 0.016, 0.9569, 0.8274], ["O", 0.297, 0.6267, 0.8339], ["O", 0.8059, 0.3498, 0.5572], ["La", 0.6546, 0.2119, 0.5303], ["La", 0.3796, 0.7965, 0.7693], ["O", 0.3439, 0.4083, 0.6212], ["O", 0.7551, 0.5471, 0.9528], ["O", 0.7811, 0.3029, 0.8191], ["O", 0.0947, 0.7553, 0.6315], ["O", 0.9078, 0.3381, 0.648], ["O", 0.9125, 0.1824, 0.8792], ["O", 0.6128, 0.4825, 0.7163], ["Hf", 0.1884, 0.3355, 0.7668], ["O", 0.0574, 0.5286, 0.5925], ["O", 0.2631, 0.8211, 0.4843], ["La", 0.8877, 0.8922, 0.527], ["O", 0.246, 0.3811, 0.8307], ["O", 0.5191, 0.6013, 0.8681], ["Hf", 0.1302, 0.7064, 0.6941], ["O", 0.4298, 0.9826, 0.7253], ["O", 0.8389, 0.6584, 0.7164], ["O", 0.6098, 0.8379, 0.8869], ["O", 0.2198, 0.9974, 0.6594], ["O", 0.5121, 0.6288, 0.7839], ["Hf", 0.4676, 0.5471, 0.5825], ["La", 0.8748, 0.4059, 0.8914], ["La", 0.5398, 0.4819, 0.9335], ["O", 0.9946, 0.6961, 0.5401], ["Hf", 0.5573, 0.8383, 0.5312], ["O", 0.8885, 0.3745, 0.9819], ["O", 0.628, 0.1262, 0.4491], ["La", 0.0078, 0.0369, 0.9234], ["Hf", 0.4714, 0.2658, 0.6174], ["O", 0.0158, 0.8736, 0.696], ["O", 0.1169, 0.1387, 0.4405], ["La", 0.1301, 0.3696, 0.6349], ["O", 0.3045, 0.7348, 0.7016], ["O", 0.6857, 0.0868, 0.8285], ["O", 0.9595, 0.0224, 0.4777], ["O", 0.421, 0.8925, 0.5701], ["Hf", 0.0042, 0.8969, 0.7601], ["La", 0.6513, 0.0, 0.7331], ["O", 0.088, 0.4418, 0.8936], ["O", 0.3882, 0.8524, 0.9822], ["O", 0.3357, 0.4504, 0.7567], ["O", 0.1817, 0.9662, 0.7548], ["O", 0.5506, 0.3578, 0.8], ["O", 0.0336, 0.2156, 0.7895], ["O", 0.4017, 0.1915, 0.6694], ["O", 0.4283, 0.4277, 0.4725], ["O", 0.006, 0.4588, 0.4874], ["Hf", 0.1188, 0.5443, 0.5334], ["O", 0.56, 0.7752, 0.7104], ["O", 0.9193, 0.073, 0.6471], ["O", 0.7584, 0.9514, 0.9609], ["O", 0.6762, 0.3375, 0.9016], ["La", 0.2532, 0.3043, 0.9118], ["O", 0.2057, 0.9407, 0.9462], ["O", 0.0658, 0.2189, 0.9614], ["Hf", 0.7025, 0.3695, 0.7609], ["O", 0.2935, 0.2161, 0.4822], ["La", 0.9681, 0.2413, 0.5188], ["La", 0.3071, 0.7592, 0.8988], ["O", 0.1582, 0.5299, 0.682], ["O", 0.5567, 0.6654, 0.5479], ["O", 0.1275, 0.6404, 0.9836], ["Hf", 0.1319, 0.5396, 0.8423], ["O", 0.7185, 0.7975, 0.4864], ["O", 0.4902, 0.9651, 0.4852], ["O", 0.5105, 0.375, 0.5526], ["O", 0.7815, 0.6756, 0.8773], ["O", 0.9517, 0.5823, 0.836], ["O", 0.8759, 0.7804, 0.7926], ["O", 0.1541, 0.3527, 0.5439], ["O", 0.4473, 0.3753, 0.874], ["O", 0.3025, 0.1862, 0.7691], ["O", 0.0847, 0.4839, 0.7808], ["O", 0.4384, 0.6561, 0.6316], ["O", 0.8033, 0.5768, 0.6135], ["Hf", 0.9462, 0.6795, 0.6014], ["O", 0.8374, 0.1006, 0.5539], ["Hf", 0.6659, 0.6459, 0.7335], ["O", 0.5785, 0.4292, 0.6277], ["O", 0.7089, 0.2137, 0.7297], ["Hf", 0.883, 0.1403, 0.8195], ["Hf", 0.7636, 0.0289, 0.6137], ["O", 0.6779, 0.9306, 0.5631], ["Hf", 0.7659, 0.4015, 0.6153], ["O", 0.4667, 0.1251, 0.8642], ["Hf", 0.288, 0.0957, 0.7111], ["Hf", 0.0553, 0.947, 0.6338], ["Hf", 0.414, 0.4817, 0.8189], ["Hf", 0.7541, 0.7805, 0.9326], ["O", 0.7367, 0.5753, 0.7913], ["O", 0.8856, 0.8626, 0.6043], ["O", 0.1136, 0.7272, 0.8733], ["O", 0.6471, 0.973, 0.6588], ["La", 0.9277, 0.214, 0.7111], ["O", 0.077, 0.713, 0.7564], ["O", 0.8649, 0.8893, 0.8927], ["O", 0.5937, 0.855, 0.7987], ["O", 0.1512, 0.2553, 0.7056], ["O", 0.4403, 0.2965, 0.9615], ["O", 0.8731, 0.4142, 0.7434], ["La", 0.444, 0.8621, 0.651], ["Hf", 0.9432, 0.7763, 0.8524], ["Hf", 0.593, 0.2582, 0.8528], ["O", 0.9241, 0.762, 0.9619], ["O", 0.3726, 0.8936, 0.8421], ["Hf", 0.5524, 0.968, 0.8494], ["O", 0.6511, 0.1924, 0.6078], ["O", 0.6058, 0.6092, 0.4526], ["La", 0.2775, 0.9983, 0.5318], ["O", 0.3792, 0.1903, 0.5653], ["O", 0.6162, 0.13, 0.9857], ["O", 0.5827, 0.7179, 0.9635], ["O", 0.8715, 0.0323, 0.7571], ["O", 0.312, 0.5317, 0.948], ["Hf", 0.3411, 0.3462, 0.5255], ["O", 0.0986, 0.9891, 0.571], ["Hf", 0.6385, 0.6931, 0.8348], ["O", 0.1705, 0.1318, 0.8871], ["O", 0.1358, 0.6257, 0.4595], ["O", 0.7962, 0.2699, 0.4739], ["Hf", 0.9258, 0.5843, 0.769]]}, "definitions": "The barrier for holes is the channel's valence edge less the insulator's, and that for electrons is the insulator's conduction edge less the channel's. By our own rule, the glass's valence edge passes over one filled level for every 20 anions, which in oxides usually puts it 0.2 to 0.7 eV under the highest, and with nitrogen can put it further. Its conduction edge passes over up to as many empty levels that are spread over fewer than ten atoms.", "run_times": ["r²SCAN and HSE06 on the channel's crystal in our DFT code (8 atoms): 26 s on 16 vCPUs (Intel Xeon).", "melt, quench and vibrations of the glass with PET-MAD, 6 runs (98 atoms): 1,473 to 1,861 s each on 4 vCPUs (AMD EPYC).", "r²SCAN relaxation of the glass in our DFT code, 6 runs (98 atoms): 194 to 507 s each on 16 vCPUs (AMD EPYC, Intel Xeon).", "levels of the glass in our DFT code, once with HSE06 and twice with dielectric-dependent PBE0, 6 runs (98 atoms): 481 to 1,260 s each on 16 vCPUs (AMD EPYC, Intel Xeon).", "melt and quench of the insulator on the channel with PET-MAD, 10 runs (216 atoms): 485 to 1,063 s each on 16 vCPUs (AMD EPYC, Intel Xeon).", "r²SCAN relaxation of the stack in our DFT code, 10 runs (216 atoms): 216 to 613 s each on 16 vCPUs (Intel Xeon)."]}